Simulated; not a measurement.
{"formula": "Li2AcNpF8", "space_group": "I-4", "property": "relaxed structure and formation energy", "method": {"name": "r²SCAN", "program": "dft", "known_error": "On compounds of Pa to Cm in our tests, with or without rVV10, it missed over 50 measured formation enthalpies by 0.07 to 0.08 eV per atom and 147 volumes by 2.2% on average."}, "notes": ["A learned potential took the relaxation's first steps, and DFT finished it. No distortion of lower symmetry was looked for, except any that an order of spins or orbitals brings, so the crystal may be unstable against one.", "The values with spin–orbit coupling rest on a further run, with no atom moved and the spins started along c. All the others leave it out. With Pa to Cm we haven't tested the coupling's effect on the formation energy against measurement, and it can differ much between functionals and between programs.", "The hull is built from a list of measured and predicted phases of these elements, in the same method. Most of those were relaxed by a learned potential and then loosely by DFT, which in a few left the potential's cell as it was.", "In our tests the cohesive energies of Th to Cm missed by up to 1 eV per atom.", "A label such as Li1 counts that element's sites, in the structure's order.", "The formation energy is relative to bcc Li, fcc Ac, α-Np and F₂ molecules.", "Our list of phases has no other structure of this formula, so none was compared.", "A partly filled 5f shell has several states in r²SCAN, and a calculation can end in one that is up to 0.1 eV per atom above the lowest, with another gap and another ranking of the magnetic orders.", "The moments on neptunium are the spins alone, without the orbital moment, which opposes the spin and is usually as large or larger. The real moments on neptunium, and their order, may be quite different, or they may vanish.", "Actinium and neptunium have no stable isotopes, so this crystal is radioactive.", "Its gap is called direct or indirect in the zone of the magnetic cell, which is twice as large as the crystal's primitive cell and folds its bands. r²SCAN puts the filled 5f levels of neptunium too high and the empty ones too low, so the real gap may be much wider than r²SCAN's, as it was by 1.5 to 2 eV in our tests of three dioxides.", "With spin–orbit coupling a gap in r²SCAN is usually too narrow, so it needn't be nearer the real one than the gap without.", "r²SCAN can choose the wrong magnetic order, or give one to a crystal that really has none."], "caution": "Some of these results are doubtful; see the notes after them.", "structure": {"cell": {"a": 5.338, "c": 11.842}, "sites": [["Li", "2a", 0, 0, 0], ["Li", "2c", 0, 0.5, 0.25], ["Ac", "2b", 0, 0, 0.5], ["Np", "2d", 0, 0.5, 0.75], ["F", "8g", 0.139, 0.2702, 0.9176], ["F", "8g", 0.1549, 0.7716, 0.326]], "relaxed_in": "r²SCAN", "before_relaxation": {"source": "a calculated one from the Alexandria database", "space_group": "I-4", "cell": {"a": 5.422, "c": 11.852}, "sites": [["Li", "2a", 0, 0, 0], ["Li", "2c", 0, 0.5, 0.25], ["Ac", "2b", 0, 0, 0.5], ["Np", "2d", 0, 0.5, 0.75], ["F", "8g", 0.1459, 0.2713, 0.916], ["F", "8g", 0.1622, 0.7718, 0.3282]]}}, "values": {"formation_energy_eV_per_atom": -3.923, "energy_above_hull_meV_per_atom": 66, "cohesive_energy_eV_per_atom": 5.43, "band_gap_eV": 2.1, "gap_is_direct": true, "least_direct_gap_eV": 2.1, "density_g_per_cm3": 6.2, "volume_Å3_per_atom": 14.06, "magnetic_order": "antiferromagnetic", "kind_of_order_is_decided_in_this_method": true, "net_moment_μB_per_formula_unit": 0.0, "formation_energy_with_spin_orbit_eV_per_atom": -3.899, "band_gap_with_spin_orbit_eV": 1.93, "dimensions_of_bonding": 3, "is_polar": false, "nearest_neighbours_Å": {"Li–F": 1.89, "Np–F": 2.39, "Ac–F": 2.48}, "neighbours": {"Li1": "4 F at 1.89 Å [LiF₄ tetrahedron, angles 105 to 118°]", "Li2": "4 F at 1.90 Å [LiF₄ tetrahedron, angles 103 to 123°]", "Ac": "8 F (4 at 2.48 and 4 at 2.53 Å) [AcF₈ triangular dodecahedron]", "Np": "8 F (4 at 2.39 and 4 at 2.45 Å) [NpF₈ triangular dodecahedron]", "F1": "1 Li at 1.89 Å, 1 Np at 2.45 Å and 1 Ac at 2.48 Å", "F2": "1 Li at 1.90 Å, 1 Np at 2.39 Å and 1 Ac at 2.53 Å"}, "shortest_distances_of_other_pairs_Å": {"Li–Ac": 3.77, "Li–Np": 3.77, "Li–Li": 3.99, "Ac–Np": 3.99}, "lowest_mixture_of_other_formulas": [{"formula": "AcF3", "space_group": "P6_3cm", "share_of_atoms": 0.333, "formation_energy_eV_per_atom": -4.577, "structure_is_by_analogy": true}, {"formula": "LiF", "space_group": "Fm-3m", "share_of_atoms": 0.333, "formation_energy_eV_per_atom": -3.171, "structure_is_from": "the Materials Project"}, {"formula": "NpF3", "space_group": "P6_3cm", "share_of_atoms": 0.333, "formation_energy_eV_per_atom": -4.219, "structure_is_by_analogy": true}], "energy_above_that_mixture_meV_per_atom": 66}, "notes_on_the_results": {"notes": ["Through its 4 F, each Li shares corners with 4 Ac and 4 Np. Through its 8 F, Ac shares edges with 4 Np, and corners with 8 Li. Through its 8 F, Np shares edges with 4 Ac, and corners with 8 Li.", "In its magnetic order, a distortion strains the crystal by up to 0.5% and shifts atoms by up to 0.01 Å, which is averaged out in the structure that is given."]}, "run_times": {"relaxation_and_ground_state": ["The learned potential PET-OMat, first guess at the structure, which DFT may not use (12 atoms): 16 s on 4 vCPUs (Intel Xeon).", "r²SCAN single point, 7 runs (spin-polarised): from 52 s (12 atoms, 72 k-points, light settings) to 2.2 min (12 atoms, 245 k-points) on 4 vCPUs (Intel Xeon), summing to 8.2 min.", "r²SCAN single point, 4 runs (24 atoms, spin-polarised): from 29 s (32 k-points, light settings) to 5.0 min (128 k-points) on 16 vCPUs (Intel Xeon), summing to 8.2 min.", "r²SCAN relaxation, 3 runs (spin-polarised, 7 steps): from 90 s (12 atoms, 75 k-points) to 4.2 min (24 atoms, 30 k-points) on 16 vCPUs (Intel Xeon), summing to 8.1 min.", "r²SCAN single point with band energies, 3 runs (24 atoms, spin-polarised): from 84 s (18 k-points, bands at 13 k-points) to 7.1 min (128 k-points, bands at 114 k-points) on 16 vCPUs (Intel Xeon), summing to 15 min.", "r²SCAN+SOC single point with band energies, 2 runs (24 atoms, 18 k-points): 4.3 min (bands at 13 k-points) and 29 min (with a search for the band edges over many further k-points) on 16 vCPUs (Intel Xeon).", "Together these used 18 vCPU-hours."]}}